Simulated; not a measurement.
{"property": "hyperfine couplings of a paramagnetic defect, as ESR and ENDOR would see them", "host": "monoclinic HfO₂", "formula": "HfO2", "defect": "Sc on a site of Hf next to Ti on a site of Hf", "symbol": "Sc_Hf–Ti_Hf", "charge": 0, "spin_S": "1/2", "method": "Every coupling is calculated by DFT, and not measured, in the plane-wave PAW program VASP 6.6.1 (a patched build), with the tensors as in Szász, Hornos, Marsman and Gali (Phys. Rev. B 88, 075202). Each is under its method's name: the screened hybrid HSE06; DD-PBE0, an unscreened hybrid with a share of 1/ε∞ = 0.22 of exact exchange (with ε∞ from r²SCAN in our DFT code); the meta-GGA r²SCAN; or the GGA PBEsol. With less exact exchange a trapped carrier tends to spread further. The cell has 144 sites, on r²SCAN's lattice from our DFT code, with the Γ point alone, a cutoff of 400 eV and the PAW files Hf_sv, O, Sc_sv and Ti_sv. The starting structure and the spin came from an earlier search over sites, shapes and spins, in r²SCAN and HSE06 in our DFT code. HSE06 relaxed it at that spin, aiming at forces under 0.05 eV/Å. Each method was then made self-consistent at that one structure and spin, from HSE06's orbitals. The contact term includes VASP's perturbative term for the core's polarisation at O, Sc and Ti, which VASP finds with a GGA's potential in every method. It leaves out the frozen core's polarisation at Hf. No quadrupole coupling is given for Hf, as the field gradient there depends too much on the PAW file or on spin–orbit coupling. The calculation is scalar-relativistic, with no spin–orbit coupling, and so has no g shift and no orbital term. It has no vibrations either. Nuclear spins, moments and abundances are from EasySpin's table, after Stone (IAEA INDC(NDS)-0658 and 0650).", "lab_check": "For nuclei other than transition-metal guests' own, the method passed its check against 73 measured couplings of 45 centres: HSE06's median error in a coupling's size was 7%, with 65 within 30%. DD-PBE0's was 7%, r²SCAN's 10% and PBEsol's 19%. HSE06's median error in 16 measured quadrupole couplings' sizes was 8%, and 58 of 71 centres had the point group of their source's model. Signs weren't checked, and many of the measured values were read from abstracts or from others' tables. Another 8 measured centres have no finished calculation.", "known_error": "In tests in HSE06 on a few centres, the largest coupling of the atom with the most spin changed by up to 7% in a cell twice as large (5 centres, in SiC, AlN, Si₃N₄ and HfO₂), by up to 3% with a higher cutoff and finer grids (9 centres), and by under 1% when relaxed further (10). In the first two of those tests, weaker couplings changed by up to 11% and 6%. All of those were at the Γ point. For five more centres in smaller cells of InGaZnO₄, In₂O₃ and ZnO, three of them at a mean-value point, the higher cutoff and finer grids changed none by over 4%. In narrower gaps the spin reaches further, and the errors are larger: for Se⁺ in Si, in PBEsol, 512 sites on a mesh changed the nearest Si's coupling by about 20%, and a weaker one by over a factor of two. Each PAW file was tested on a few small radicals or free ions, against all-electron X2C in PySCF in the same functional, with the coupling's operator by our own code. Each isotope below has VASP's error in a for the worst test with s-like spin, and for the worst with pure p or d spin, whose a comes from polarisation alone, where there was such a test. Those errors are percentages of the all-electron HSE06 value, and a positive one lies on the side away from zero. With p or d spin, much of r²SCAN's and PBEsol's difference from HSE06 in a is this error in the core's treatment, so b and the atoms' spins compare the functionals more fairly. The field gradients weren't tested in that way. Quadrupole couplings of B, Zn, Ga, Ge and In may be somewhat off. Searching 61 defects again, with three times the random moves, found a lower state at 7 of their 183 stable charges (4%).", "definitions": "Couplings are for H = S·A·I, with the state's whole spin S, and include the sign of the isotope's magnetic moment. The isotropic part a is the contact term. The axial part b is half of the dipolar principal value of largest size, so an axial tensor has a + 2b along its axis and a − b across it. At g = 2, 28.0 MHz splits a line by 1 mT. Vzz is the electric field gradient's principal value of largest size, and η is |Vxx − Vyy|/|Vzz|. In the methods other than HSE06, b and Vzz are from the principal values whose axes lie nearest to HSE06's. An atom's spin is the net spin, in electrons, of all the space that is nearer to it than to any other atom, so a vacancy's is shared among its neighbours. The parts by angular momentum are those within its PAW sphere, which misses much of a diffuse orbital and can take in some of a neighbour's. Places are in Å from the defect's middle. They and the axes are in the Cartesian frame of the primitive cell below. A small v is a vacancy.", "notes": ["The search met a lower state, at this charge or another, in which the host had rearranged further or another defect had formed. That state wasn't taken as a start."], "structure_in_HSE06": {"in_words": "One Sc lies on a 7-fold site of Hf, with 7 O at 2.12 to 2.32 Å. One Ti lies on a 7-fold site of Hf, with 7 O at 1.82 to 2.36 Å. Those two atoms are 3.77 Å apart.", "atoms_as_element_x_y_z_spin": ["Sc -1.42 1.21 0.25 -0.01", "Ti 1.42 -1.21 -0.25 0.00", "O 0.42 0.13 0.47 0.01", "O -0.12 -2.33 -0.50 0.00", "O 0.81 -0.63 -2.06 0.00", "O -0.55 2.04 2.00 0.05", "O -2.04 -0.19 -1.21 0.00", "O 2.16 -2.65 1.13 0.00", "O 3.05 -0.17 -1.17 0.00", "O -2.47 -0.25 1.43 0.00", "O -2.95 2.44 1.20 0.00", "O -0.07 2.73 -0.57 0.81", "O -2.47 2.40 -1.44 0.00", "O 2.64 -2.83 -1.45 0.00", "O 2.70 -0.17 1.44 0.00"]}, "spin_on_all_atoms_by_element": {"HSE06": {"Hf": -0.03, "O": 1.04, "Sc": -0.01, "Ti": 0.0}, "DD-PBE0": {"Hf": -0.03, "O": 1.04, "Sc": -0.01, "Ti": 0.0}, "r²SCAN": {"Hf": -0.04, "O": 1.05, "Sc": -0.01, "Ti": 0.0}, "PBEsol": {"Hf": -0.04, "O": 1.05, "Sc": -0.01, "Ti": 0.0}}, "isotopes": {"⁴⁵Sc": {"I": "7/2", "γ/2π_MHz/T": 10.359, "Q_barn": -0.22, "natural_abundance_percent": 100.0, "tests_on_radicals": {"with pure d spin": {"all_electron_a_in_HSE06_MHz": -230, "VASP's_error_percent": {"HSE06": 3, "r²SCAN": -24, "PBEsol": 4}}, "with s-like spin": {"all_electron_a_in_HSE06_MHz": 1569, "VASP's_error_percent": {"HSE06": -4, "r²SCAN": 1, "PBEsol": -4}}, "VASP's_error_in_b_in_HSE06_percent": 13}}, "⁴⁷Ti": {"I": "5/2", "γ/2π_MHz/T": -2.404, "Q_barn": 0.302, "natural_abundance_percent": 7.44, "tests_on_radicals": {"with pure d spin": {"all_electron_a_in_HSE06_MHz": 54.8, "VASP's_error_percent": {"HSE06": 21, "r²SCAN": -7}}, "with s-like spin": {"all_electron_a_in_HSE06_MHz": -40.1, "VASP's_error_percent": {"HSE06": -18, "r²SCAN": 28, "PBEsol": -20}}, "VASP's_error_in_b_in_HSE06_percent": 6}}, "¹⁷O": {"I": "5/2", "γ/2π_MHz/T": -5.774, "Q_barn": -0.0256, "natural_abundance_percent": 0.038, "tests_on_radicals": {"with s-like spin": {"all_electron_a_in_HSE06_MHz": -275, "VASP's_error_percent": {"HSE06": 3, "r²SCAN": 15, "PBEsol": 6}}, "with pure p spin": {"all_electron_a_in_HSE06_MHz": -58.8, "VASP's_error_percent": {"HSE06": 5, "r²SCAN": 69, "PBEsol": 19}}, "VASP's_error_in_b_in_HSE06_percent": 2}}, "¹⁷⁷Hf": {"I": "7/2", "γ/2π_MHz/T": 1.728, "Q_barn": 3.37, "natural_abundance_percent": 18.6, "tests_on_radicals": {"with pure d spin": "none", "with s-like spin": {"all_electron_a_in_HSE06_MHz": 511, "VASP's_error_percent": {"HSE06": 10, "r²SCAN": 10, "PBEsol": 12}}, "VASP's_error_in_b_in_HSE06_percent": -7}}}, "about_the_shells": "No symmetry was imposed on the runs. The approximate point group has those of the crystal's operations that keep the nearby atoms within 0.07 Å (0.2 Å in a flexible network, if its bonds match), and the main spins and their couplings within 15%, in HSE06 or on a mesh if one was run. Spins and tensors are averaged over it, since the supercell and its k-point often have less symmetry than the defect. Where they split like nuclei by more than that, the group found is too low. A shell is the nuclei of one element that lie about as far from the defect's middle and whose principal values match within about 5% of the largest, by symmetry or by chance. Its values are their mean, and its place, neighbours and axis are those of one of them. Only the defect's own atoms, those with the most spin and the most strongly coupled are given, and none that lies nearly as close to the defect's image in the next cell. The values are for one frozen structure, whose spin can be gathered on fewer atoms than ESR finds. A real centre that hops or tunnels between like distortions shows their average, and one on another of the host's sites may differ.", "approximate_point_group": "C1", "shells": [{"nucleus": "⁴⁵Sc", "count": 1, "role": "the defect's own", "place_Å": "-1.42 1.21 0.25", "from_the_nearest_atom_with_the_most_spin_Å": 2.19, "neighbours": "7 O at 2.12 to 2.32 Å", "spin_on_each_atom": {"HSE06": -0.008, "DD-PBE0": -0.008, "r²SCAN": -0.01, "PBEsol": -0.008}, "spin_in_its_sphere_in_HSE06": {"s": -0.001, "p": -0.002, "d": -0.008}, "isotropic_a_MHz": {"HSE06": -12.3, "DD-PBE0": -11.9, "r²SCAN": -13.7, "PBEsol": -8.33}, "core's_part_of_a_in_HSE06_MHz": 1.2, "axial_b_MHz": {"HSE06": 0.47, "DD-PBE0": 0.45, "r²SCAN": 0.28, "PBEsol": 0.25}, "principal_values_in_HSE06_MHz": [-13.0, -12.5, -11.3], "axis_of_b_in_HSE06": "0.35 0.91 -0.21", "quadrupole_coupling_eQVzz/h_MHz": {"HSE06": 15.1, "DD-PBE0": 15.0, "r²SCAN": 14.6, "PBEsol": 13.9}, "η_in_HSE06": 0.23}, {"nucleus": "⁴⁷Ti", "count": 1, "role": "the defect's own", "place_Å": "1.42 -1.21 -0.25", "from_the_nearest_atom_with_the_most_spin_Å": 4.23, "neighbours": "7 O at 1.82 to 2.36 Å", "spin_on_each_atom": {"HSE06": -0.001, "DD-PBE0": -0.001, "r²SCAN": -0.002, "PBEsol": -0.003}, "spin_in_its_sphere_in_HSE06": {"d": -0.001}, "isotropic_a_MHz": {"HSE06": -0.02, "DD-PBE0": -0.02, "r²SCAN": 0.15, "PBEsol": 0.12}, "core's_part_of_a_in_HSE06_MHz": -0.06, "axial_b_MHz": {"HSE06": -0.04, "DD-PBE0": -0.04, "r²SCAN": -0.03, "PBEsol": -0.02}, "principal_values_in_HSE06_MHz": [-0.1, 0.03, 0.01], "quadrupole_coupling_eQVzz/h_MHz": {"HSE06": 18.2, "DD-PBE0": 18.2, "r²SCAN": 18.1, "PBEsol": 17.9}, "η_in_HSE06": 0.64}, {"nucleus": "¹⁷O", "count": 1, "role": "the one with the most spin in HSE06", "place_Å": "-0.07 2.73 -0.57", "neighbours": "2 Hf at 2.15 to 2.23 Å and 1 Sc at 2.19 Å", "spin_on_each_atom": {"HSE06": 0.807, "DD-PBE0": 0.787, "r²SCAN": 0.67, "PBEsol": 0.489}, "spin_in_its_sphere_in_HSE06": {"s": 0.011, "p": 0.647}, "isotropic_a_MHz": {"HSE06": -44.9, "DD-PBE0": -42.1, "r²SCAN": -79.3, "PBEsol": -18.8}, "core's_part_of_a_in_HSE06_MHz": 102, "axial_b_MHz": {"HSE06": -120, "DD-PBE0": -118, "r²SCAN": -101, "PBEsol": -71.7}, "principal_values_in_HSE06_MHz": [-285, 75.6, 74.8], "axis_of_b_in_HSE06": "-0.47 0.56 0.68", "quadrupole_coupling_eQVzz/h_MHz": {"HSE06": -14.1, "DD-PBE0": -13.8, "r²SCAN": -11.5, "PBEsol": -7.59}, "η_in_HSE06": 0.1}, {"nucleus": "¹⁷O", "count": 1, "place_Å": "0.24 1.98 -3.03", "from_the_nearest_atom_with_the_most_spin_Å": 2.6, "neighbours": "3 Hf at 2.05 to 2.20 Å", "spin_on_each_atom": {"HSE06": 0.087, "DD-PBE0": 0.092, "r²SCAN": 0.108, "PBEsol": 0.111}, "spin_in_its_sphere_in_HSE06": {"s": 0.003, "p": 0.079}, "isotropic_a_MHz": {"HSE06": -17.4, "DD-PBE0": -16.6, "r²SCAN": -21.4, "PBEsol": -10.5}, "core's_part_of_a_in_HSE06_MHz": 12.7, "axial_b_MHz": {"HSE06": -15.1, "DD-PBE0": -15.8, "r²SCAN": -17.9, "PBEsol": -17.2}, "principal_values_in_HSE06_MHz": [-47.6, -2.61, -2.03], "axis_of_b_in_HSE06": "-0.15 -0.05 0.99", "quadrupole_coupling_eQVzz/h_MHz": {"HSE06": -1.95, "DD-PBE0": -2.02, "r²SCAN": -2.13, "PBEsol": -1.93}, "η_in_HSE06": 0.83}, {"nucleus": "¹⁷O", "count": 1, "place_Å": "-0.55 2.04 2.00", "from_the_nearest_atom_with_the_most_spin_Å": 2.7, "neighbours": "2 Hf at 2.04 to 2.05 Å and 1 Sc at 2.12 Å", "spin_on_each_atom": {"HSE06": 0.051, "DD-PBE0": 0.055, "r²SCAN": 0.08, "PBEsol": 0.091}, "spin_in_its_sphere_in_HSE06": {"s": 0.001, "p": 0.046}, "isotropic_a_MHz": {"HSE06": -7.61, "DD-PBE0": -7.26, "r²SCAN": -12.5, "PBEsol": -5.66}, "core's_part_of_a_in_HSE06_MHz": 7.44, "axial_b_MHz": {"HSE06": -8.91, "DD-PBE0": -9.64, "r²SCAN": -13.3, "PBEsol": -14.1}, "principal_values_in_HSE06_MHz": [-25.4, 1.48, 1.12], "axis_of_b_in_HSE06": "-0.26 -0.55 0.79", "quadrupole_coupling_eQVzz/h_MHz": {"HSE06": 1.06, "DD-PBE0": 1.1, "r²SCAN": 1.32, "PBEsol": 1.31}, "η_in_HSE06": 0.43}, {"nucleus": "¹⁷⁷Hf", "count": 1, "place_Å": "1.65 3.97 -0.23", "from_the_nearest_atom_with_the_most_spin_Å": 2.15, "neighbours": "7 O at 2.03 to 2.22 Å", "spin_on_each_atom": {"HSE06": -0.012, "DD-PBE0": -0.012, "r²SCAN": -0.013, "PBEsol": -0.009}, "spin_in_its_sphere_in_HSE06": {"s": -0.001, "p": -0.001, "d": -0.012}, "isotropic_a_MHz": {"HSE06": -18.0, "DD-PBE0": -17.4, "r²SCAN": -16.9, "PBEsol": -12.3}, "axial_b_MHz": {"HSE06": -0.69, "DD-PBE0": -0.65, "r²SCAN": -0.54, "PBEsol": -0.32}, "principal_values_in_HSE06_MHz": [-19.4, -17.7, -16.8], "axis_of_b_in_HSE06": "0.75 0.65 0.07"}, {"nucleus": "¹⁷O", "count": 1, "place_Å": "0.34 5.33 0.51", "from_the_nearest_atom_with_the_most_spin_Å": 2.85, "neighbours": "3 Hf at 2.03 to 2.16 Å", "spin_on_each_atom": {"HSE06": 0.035, "DD-PBE0": 0.037, "r²SCAN": 0.049, "PBEsol": 0.055}, "spin_in_its_sphere_in_HSE06": {"s": 0.001, "p": 0.032}, "isotropic_a_MHz": {"HSE06": -5.57, "DD-PBE0": -5.31, "r²SCAN": -7.83, "PBEsol": -3.25}, "core's_part_of_a_in_HSE06_MHz": 5.29, "axial_b_MHz": {"HSE06": -6.37, "DD-PBE0": -6.71, "r²SCAN": -8.29, "PBEsol": -8.72}, "principal_values_in_HSE06_MHz": [-18.3, 0.98, 0.61], "axis_of_b_in_HSE06": "0.43 0.90 -0.01", "quadrupole_coupling_eQVzz/h_MHz": {"HSE06": -1.06, "DD-PBE0": -1.06, "r²SCAN": -1.07, "PBEsol": -0.96}, "η_in_HSE06": 0.57}, {"nucleus": "¹⁷⁷Hf", "count": 1, "place_Å": "-0.97 3.53 -2.44", "from_the_nearest_atom_with_the_most_spin_Å": 2.23, "neighbours": "7 O at 2.05 to 2.23 Å", "spin_on_each_atom": {"HSE06": -0.013, "DD-PBE0": -0.012, "r²SCAN": -0.012, "PBEsol": -0.009}, "spin_in_its_sphere_in_HSE06": {"p": -0.001, "d": -0.012}, "isotropic_a_MHz": {"HSE06": -16.1, "DD-PBE0": -15.7, "r²SCAN": -15.4, "PBEsol": -11.8}, "axial_b_MHz": {"HSE06": -0.62, "DD-PBE0": -0.61, "r²SCAN": -0.51, "PBEsol": -0.3}, "principal_values_in_HSE06_MHz": [-17.4, -15.9, -15.1], "axis_of_b_in_HSE06": "0.37 -0.60 0.71"}], "agreement_between_methods": {"about": "Each is against HSE06. The overlap is 1 − Σ|s − s′|/Σ(|s| + |s′|) over all atoms, and is 1 where their spins are the same. The counts and the mean are over the shells above that have a principal value of 5 MHz or more in HSE06, and the mean is of the changes' sizes, in the principal value whose axis lies nearest to that of HSE06's largest. DD-PBE0 has nearly HSE06's share of exact exchange in this host, so their agreement is little test.", "DD-PBE0": {"overlap_of_the_atoms'_spins": 0.98, "shells_with_the_same_sign_of_a": "7 of 7", "same_strongest_shell": true, "mean_change_in_the_largest_principal_value_percent": 3}, "r²SCAN": {"overlap_of_the_atoms'_spins": 0.86, "shells_with_the_same_sign_of_a": "7 of 7", "same_strongest_shell": true, "mean_change_in_the_largest_principal_value_percent": 19}, "PBEsol": {"overlap_of_the_atoms'_spins": 0.69, "shells_with_the_same_sign_of_a": "7 of 7", "same_strongest_shell": true, "mean_change_in_the_largest_principal_value_percent": 27}}, "host_crystal": {"space_group": "P2_1/c", "primitive_cell_Å": ["5.1136 0.0000 -0.0068", "0.0000 5.1816 0.0000", "-0.8647 0.0000 5.2237"], "supercell_matrix": [[-1, 2, -1], [1, 2, 1], [2, -1, -1]], "nearest_image_Å": 12.4}, "run_times": ["a rough start in PBEsol or PBEsol+U, an HSE06 relaxation, and the couplings in HSE06 and then in the three other methods, in VASP (144 atoms): 9,518 s on 16 vCPUs (Intel Xeon)."]}